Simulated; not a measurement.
{"material": "amorphous SiO₂/largely crystalline HfO₂ with an oxide layer of 50% Na and 50% Nb", "family": "dipole layers between amorphous silica and largely crystalline hafnia", "design": {"dopant": "Na", "codopant": "Nb", "share": 50}, "added_cations_1e14_per_cm2": {"Na": 3.63, "Nb": 3.63}, "method": "Learned potentials made this structure. NEP89 quenched the two films, and PET-MAD relaxed them, and then, with every mass set to 25 u, melted the middle of the stack at 5000 K, held it at 3200 K for 4.5 ps, cooled it to 1400 K in 9 ps and then to 100 K, and relaxed it. r²SCAN at 500 eV (PAW, Γ point, dipole correction) then relaxed it for up to 12 steps, towards 0.12 eV/Å. Atoms tagged 0 stayed where the potentials put them, and those tagged 2 moved as one body. The undoped stacks' and crystalline oxides' values were calculated beforehand in the DFT code, with the same PAW files. A threshold shift is the vacuum step of a blank, which is the same stack with a layer of HfO₂, less this stack's.", "check_against_measurements": "This method missed its check: for six elements, differences between mean shifts were 0.32 V off, where 0.25 was allowed and predicting no change gives 0.44. That supports a large change's direction, and not its size. The other quantities are unchecked. No measured shift was compared for Na. No measured shift was compared for Nb.", "limits": "There is no silicon channel, gate metal or fixed charge, and the layer was put at the interface by hand. The potentials have no explicit long-range electrostatics. PET-MAD's energies favour large dipoles more than r²SCAN's do, so it probably exaggerates differences between layers. The slab's free faces can set its gap. The melt's height is fixed by an assumed volume for each oxide, which the added thickness mostly repeats.", "note": "This is one small glass. Its step scatters from glass to glass by 0.6 to 1.2 V, depending on the layer, so only the mean of many is a prediction. A state's shares are as the DFT code divides it among the atoms, and another division would give other shares.", "zero_of_the_shifts": "The blank only adds HfO₂ to HfO₂, which should shift nothing, yet its vacuum step lies 0.26 ± 0.05 V from that of the stack with no layer, for an unknown cause. So the zero of these shifts is unsure by about that much, and those from the blank were mostly more negative than the measured ones.", "threshold_shift_of_all_cells_V": {"mean": -1.181, "standard_error": 0.086, "cells": 126, "mean_from_the_stack_with_no_layer": -0.92}, "r2SCAN": {"vacuum_step_hafnia_less_silica_eV": -1.106, "slab_gap_eV": 2.827, "highest_filled_state_shares": {"O": 0.92, "Si": 0.05, "Hf": 0.0, "Nb": 0.0, "Na": 0.02}, "lowest_empty_state_shares": {"O": 0.31, "Si": 0.0, "Hf": 0.02, "Nb": 0.66, "Na": 0.0}, "threshold_shift_V": -0.309, "largest_force_left_eV_per_angstrom": 0.152, "dopants": {"Na": {"effective_coordination_number": 3.61, "oxygen_bond_angstrom": 2.375, "share_of_its_oxygens_on_Si": 0.5, "share_of_its_oxygens_on_Hf": 0.29}, "Nb": {"effective_coordination_number": 4.55, "oxygen_bond_angstrom": 1.908, "share_of_its_oxygens_on_Si": 0.19, "share_of_its_oxygens_on_Hf": 0.56}}, "Si_O_Si_bridges": 45, "oxygens_on_one_Si": 6, "O_O_bonds": 0}, "structure_from_the_learned_potentials": {"cell_angstrom": [10.5, 10.5, 29.0], "elements": "O O O O O Si Si O Si Si Si O Si Si O O O Si O Si Si O O Si Si Si O O O O O Si O O O O O O O O Si O O O Si O O O O O O O O Si O O O Si Si O Si Si Si O Si O Si O O O O O Hf O O O Hf O Hf O O O O O O O Hf O O O Hf Hf O O O O Hf O O O O O O Hf Hf O Hf O Hf O O Hf O O Hf Hf O O Hf O Hf O Hf O Hf O Hf O O Hf O Hf O O Hf O O O O O O O Hf Hf O O O O O Nb Na Na O O Na Nb O Na O Nb O O Nb O", "tags": "10101100000011110010110100110001001100111010000101011100101101001011011021122222121211221221222121211111111222211122211221121112221212122121121111111111111111111111", "positions_angstrom": [[9.912, 7.629, 10.831], [6.463, 9.793, 5.27], [4.456, 2.27, 16.485], [7.145, 3.904, 5.651], [4.082, 5.952, 11.907], [9.313, 0.87, 9.036], [5.062, 9.721, 6.108], [4.737, 3.018, 6.194], [2.286, 0.317, 6.188], [1.471, 7.931, 7.457], [6.609, 5.971, 8.543], [3.157, 4.156, 7.924], [2.568, 5.372, 11.796], [10.101, 6.135, 11.503], [1.226, 8.159, 9.031], [2.399, 4.102, 12.823], [5.326, 6.929, 8.169], [5.747, 4.28, 6.386], [1.214, 6.251, 12.026], [3.699, 2.698, 7.384], [0.361, 8.808, 10.226], [4.777, 2.832, 11.12], [3.79, 0.089, 5.552], [3.134, 3.608, 14.218], [8.681, 3.822, 6.219], [6.807, 9.943, 8.537], [9.952, 10.098, 9.828], [4.123, 8.607, 10.816], [4.597, 8.189, 5.998], [6.177, 4.528, 7.937], [0.676, 4.201, 8.563], [3.849, 1.964, 10.124], [8.748, 3.639, 7.839], [8.982, 10.395, 5.331], [9.267, 5.76, 12.77], [6.484, 5.769, 10.129], [1.889, 9.407, 6.899], [8.011, 6.479, 7.823], [9.647, 2.297, 9.798], [7.683, 0.758, 8.972], [2.141, 4.046, 9.161], [4.516, 2.015, 8.603], [3.07, 4.826, 15.272], [9.978, 0.842, 7.547], [9.97, 1.032, 5.931], [5.452, 10.163, 7.647], [8.366, 7.775, 5.508], [2.367, 2.629, 9.915], [2.732, 6.909, 7.204], [1.483, 9.325, 11.294], [0.962, 0.732, 5.324], [3.215, 9.489, 13.118], [3.504, 0.556, 10.832], [3.067, 9.642, 11.499], [9.45, 2.54, 5.572], [2.49, 1.681, 7.061], [6.178, 7.379, 11.997], [7.912, 9.303, 5.849], [5.698, 8.767, 11.272], [6.533, 9.145, 9.929], [9.066, 6.73, 6.563], [5.695, 5.901, 11.565], [4.341, 6.862, 6.859], [4.889, 5.607, 5.954], [5.645, 3.069, 12.498], [9.337, 5.275, 5.881], [9.731, 3.808, 9.151], [5.732, 9.72, 12.576], [0.046, 7.358, 6.893], [2.479, 5.178, 10.204], [9.604, 4.925, 10.36], [7.828, 9.237, 7.483], [9.589, 9.483, 22.19], [1.346, 4.219, 18.109], [4.056, 7.586, 15.023], [0.202, 0.733, 21.91], [6.92, 7.733, 23.281], [5.769, 2.483, 23.72], [4.33, 2.481, 22.2], [2.961, 9.475, 23.663], [9.305, 2.522, 20.018], [0.517, 5.984, 23.726], [1.647, 1.348, 17.7], [5.77, 5.986, 23.72], [9.348, 4.327, 18.032], [2.088, 6.797, 17.617], [6.921, 4.234, 23.286], [2.96, 5.978, 23.674], [4.05, 9.428, 20.075], [0.202, 4.231, 21.914], [9.586, 2.483, 22.193], [2.946, 7.597, 19.494], [2.924, 0.732, 21.715], [5.449, 4.231, 21.904], [2.96, 2.474, 23.679], [1.788, 9.948, 16.141], [9.588, 5.983, 22.189], [4.021, 2.482, 19.947], [0.517, 2.48, 23.73], [8.71, 6.442, 16.014], [6.793, 2.476, 19.907], [3.996, 0.498, 18.13], [9.306, 9.564, 20.051], [5.319, 2.414, 18.356], [0.281, 5.974, 18.459], [4.418, 7.781, 17.998], [0.332, 9.746, 17.56], [5.451, 7.729, 21.895], [4.332, 5.979, 22.2], [2.927, 7.719, 21.714], [8.208, 2.487, 23.658], [8.235, 7.804, 19.535], [6.823, 3.655, 17.795], [4.036, 5.987, 20.123], [1.669, 7.728, 23.299], [1.667, 4.228, 23.306], [8.177, 4.233, 21.701], [9.891, 7.853, 18.104], [3.861, 6.048, 16.664], [8.177, 0.737, 21.701], [6.918, 0.734, 23.284], [9.411, 6.023, 20.076], [2.627, 0.695, 19.627], [8.208, 9.484, 23.651], [2.821, 4.322, 19.595], [1.489, 2.411, 19.97], [8.009, 0.706, 19.581], [2.924, 4.221, 21.722], [0.518, 9.481, 23.727], [4.334, 9.48, 22.192], [2.361, 2.263, 14.86], [1.669, 0.729, 23.302], [1.634, 9.451, 19.121], [0.205, 7.734, 21.905], [7.909, 4.245, 19.579], [5.769, 9.483, 23.713], [8.209, 5.987, 23.653], [1.539, 6.047, 19.964], [8.179, 7.731, 21.698], [6.799, 9.396, 19.931], [7.264, 6.041, 18.853], [5.447, 0.733, 21.898], [0.156, 2.609, 18.506], [5.435, 9.473, 18.493], [6.732, 8.683, 14.9], [4.451, 10.414, 15.414], [6.865, 2.153, 12.799], [4.094, 4.443, 18.019], [6.222, 4.627, 12.384], [3.015, 1.072, 16.229], [6.466, 1.968, 15.013], [1.425, 8.709, 14.255], [6.543, 0.718, 18.06], [9.582, 0.815, 18.039], [8.387, 3.708, 12.196], [8.115, 8.234, 16.038], [9.596, 9.297, 15.829], [9.93, 4.964, 14.619], [5.832, 5.77, 16.118], [4.834, 9.045, 14.239], [7.929, 3.889, 15.271], [4.606, 3.088, 13.782], [7.422, 4.989, 16.564], [7.263, 8.524, 17.663]]}, "structure_after_r2SCAN": {"cell_angstrom": [10.5, 10.5, 29.0], "elements": "O O O O O Si Si O Si Si Si O Si Si O O O Si O Si Si O O Si Si Si O O O O O Si O O O O O O O O Si O O O Si O O O O O O O O Si O O O Si Si O Si Si Si O Si O Si O O O O O Hf O O O Hf O Hf O O O O O O O Hf O O O Hf Hf O O O O Hf O O O O O O Hf Hf O Hf O Hf O O Hf O O Hf Hf O O Hf O Hf O Hf O Hf O Hf O O Hf O Hf O O Hf O O O O O O O Hf Hf O O O O O Nb Na Na O O Na Nb O Na O Nb O O Nb O", "tags": "10101100000011110010110100110001001100111010000101011100101101001011011021122222121211221221222121211111111222211122211221121112221212122121121111111111111111111111", "positions_angstrom": [[9.838, 7.729, 10.731], [6.463, 9.793, 5.27], [4.68, 2.778, 16.262], [7.145, 3.904, 5.651], [4.104, 6.003, 11.844], [9.316, 0.904, 9.036], [5.062, 9.721, 6.108], [4.737, 3.018, 6.194], [2.286, 0.317, 6.188], [1.471, 7.931, 7.457], [6.609, 5.971, 8.543], [3.157, 4.156, 7.924], [2.545, 5.559, 11.721], [10.048, 6.241, 11.4], [1.253, 8.197, 9.033], [2.283, 4.434, 12.887], [5.326, 6.929, 8.169], [5.747, 4.28, 6.386], [1.178, 6.43, 11.874], [3.699, 2.698, 7.384], [0.377, 8.862, 10.212], [4.878, 2.788, 11.105], [3.79, 0.089, 5.552], [3.184, 4.007, 14.208], [8.681, 3.822, 6.219], [6.807, 9.943, 8.537], [10.005, 10.175, 9.837], [4.104, 8.609, 10.856], [4.597, 8.189, 5.998], [6.177, 4.528, 7.937], [0.676, 4.201, 8.563], [3.882, 2.002, 10.12], [8.748, 3.639, 7.839], [8.982, 10.395, 5.331], [9.268, 5.913, 12.708], [6.504, 5.822, 10.127], [1.889, 9.407, 6.899], [8.011, 6.479, 7.823], [9.648, 2.328, 9.794], [7.685, 0.749, 8.993], [2.145, 4.09, 9.162], [4.516, 2.015, 8.603], [3.314, 5.307, 15.151], [9.978, 0.842, 7.547], [9.97, 1.032, 5.931], [5.452, 10.163, 7.647], [8.366, 7.775, 5.508], [2.417, 2.725, 9.988], [2.732, 6.909, 7.204], [1.486, 9.364, 11.323], [0.962, 0.732, 5.324], [3.287, 9.806, 13.093], [3.49, 0.559, 10.696], [3.08, 9.713, 11.48], [9.45, 2.54, 5.572], [2.49, 1.681, 7.061], [6.198, 7.438, 12.003], [7.912, 9.303, 5.849], [5.701, 8.776, 11.219], [6.522, 9.079, 9.866], [9.066, 6.73, 6.563], [5.725, 5.955, 11.56], [4.341, 6.862, 6.859], [4.889, 5.607, 5.954], [5.66, 3.135, 12.51], [9.337, 5.275, 5.881], [9.722, 3.836, 9.15], [5.812, 9.892, 12.373], [0.046, 7.358, 6.893], [2.474, 5.278, 10.144], [9.588, 5.009, 10.296], [7.828, 9.237, 7.483], [9.858, 10.101, 21.949], [1.567, 4.807, 17.897], [4.419, 7.948, 14.855], [0.471, 1.351, 21.67], [7.19, 8.35, 23.04], [6.038, 3.101, 23.479], [4.599, 3.099, 21.96], [3.23, 10.092, 23.422], [9.544, 3.166, 19.776], [0.786, 6.601, 23.485], [1.854, 1.872, 17.572], [6.039, 6.604, 23.479], [9.528, 5.02, 17.71], [2.433, 7.31, 17.41], [7.191, 4.852, 23.045], [3.229, 6.596, 23.433], [4.326, 10.021, 19.838], [0.472, 4.849, 21.673], [9.856, 3.101, 21.952], [3.23, 8.191, 19.25], [3.193, 1.349, 21.474], [5.719, 4.849, 21.663], [3.23, 3.091, 23.438], [1.988, 10.457, 16.017], [9.857, 6.601, 21.948], [4.26, 3.067, 19.726], [0.787, 3.098, 23.489], [9.022, 6.963, 15.686], [7.017, 3.092, 19.668], [4.214, 1.072, 17.937], [9.582, 10.181, 19.782], [5.557, 3.077, 18.13], [0.563, 6.585, 18.212], [4.72, 8.361, 17.758], [0.524, 10.328, 17.426], [5.72, 8.347, 21.654], [4.602, 6.597, 21.959], [3.196, 8.337, 21.474], [8.478, 3.105, 23.417], [8.46, 8.389, 19.332], [7.097, 4.3, 17.567], [4.29, 6.574, 19.873], [1.939, 8.346, 23.059], [1.937, 4.846, 23.065], [8.446, 4.851, 21.46], [10.105, 8.421, 17.816], [4.238, 6.561, 16.47], [8.446, 1.355, 21.46], [7.187, 1.352, 23.043], [9.697, 6.619, 19.806], [2.855, 1.286, 19.433], [8.478, 10.102, 23.41], [3.061, 4.923, 19.38], [1.721, 3.025, 19.764], [8.239, 1.332, 19.335], [3.194, 4.839, 21.481], [0.788, 10.099, 23.486], [4.603, 10.097, 21.951], [2.356, 2.767, 14.94], [1.939, 1.347, 23.061], [1.882, 10.008, 18.931], [0.474, 8.352, 21.665], [8.119, 4.908, 19.357], [6.039, 10.101, 23.473], [8.478, 6.605, 23.412], [1.794, 6.665, 19.74], [8.448, 8.349, 21.458], [7.062, 10.042, 19.69], [7.324, 6.704, 19.061], [5.717, 1.351, 21.658], [0.392, 3.203, 18.297], [5.699, 10.07, 18.255], [6.98, 9.244, 14.748], [4.664, 10.852, 15.312], [6.834, 2.22, 12.97], [4.397, 4.946, 17.834], [6.266, 4.676, 12.352], [3.246, 1.54, 16.139], [6.748, 2.002, 15.172], [1.175, 9.885, 13.995], [6.785, 1.325, 17.776], [9.787, 1.44, 17.812], [8.404, 3.855, 12.666], [8.386, 8.749, 15.843], [9.789, 9.915, 15.62], [10.697, 5.586, 14.289], [6.224, 6.216, 15.92], [5.029, 9.477, 14.12], [8.302, 4.178, 14.977], [4.511, 3.314, 13.643], [7.869, 5.384, 16.18], [7.508, 9.032, 17.463]]}, "run_times": ["melt and quench of 2 cells with the learned potential PET-MAD, 64 runs (164 atoms): 2,143 to 8,063 s each on 4 vCPUs (AMD EPYC, Intel Xeon).", "r²SCAN relaxation, 127 runs (164 atoms): 98 to 1,112 s each on 16 vCPUs (AMD EPYC, Intel Xeon).", "HSE06 single point, 3 runs (164 atoms): 463 to 929 s each on 16 vCPUs (AMD EPYC, Intel Xeon)."]}